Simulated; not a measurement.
{"series": "ScCp2Cl* + H* → ScCpCl* + CpH* (CpH is cyclopentadiene, C5H6) (Cp is cyclopentadienyl, C5H5) on Al₃Sc(111)", "what_changes": "the layer that covers the face", "about": "These values are gathered from the members' own records, and the series may have further members that aren't given here. A pair of members is compared in the methods that have both. The methods disagree on it if two put it in opposite orders, each by more than any stated margin, and it's otherwise too close to tell if one is within that margin. Signs are counted likewise. A percentage is null where the mean size is within the margin. Agreement between methods doesn't show that they're right.", "quantities": [{"quantity": "the top above the reactants, in eV", "methods_and_checks": ["Plane-wave PAW DFT. rev-vdW-DF2 made the structures and vibrations, from starts that learned potentials proposed, and r²SCAN+rVV10, optB88-vdW and RPBE are single points on those structures. optB88-vdW is close kin to rev-vdW-DF2, so their agreement shows little. RPBE has no dispersion, so it binds large fragments too weakly, to the slab and to each other. A star marks what is adsorbed. Energies are electronic, with no zero-point energy unless they say so. PET-MAD ran with D3 dispersion. A covered cell keeps its whole layer, and no barrier to getting through that is counted. Against 15 barriers of small molecules on Ru, Rh, Ir and NiAl, derived from measurements (three are those of functionals that match molecular beams, one of them RPBE), the mean absolute error was 0.41 eV (46% of the mean size) in rev-vdW-DF2, 0.50 (55%) in r²SCAN+rVV10, 0.35 (39%) in optB88-vdW and 0.16 (18%) in RPBE. On average rev-vdW-DF2 put the 7 from the gas 0.56 eV (77%) too low, the 5 splittings on the surface 0.29 eV (31%) too low and the 3 recombinations 0.28 eV (22%) too high. In rev-vdW-DF2, 29 differences between them of over 0.2 eV (0.87 on average) were 58% off, and 86% had the right sign. So rev-vdW-DF2 missed our pass mark (0.2 eV and 25%, with differences under 50% off and 85% right in sign). RPBE met it. Trends between faces are barely tested. No measured case had a halogen, a precursor or a large ligand, or was on Mo or a silicide. That check is of clean faces. Among spectators only two values were checked, water's binding among O on Ru and CO's barrier to burning among O on Rh (with 0.44 of a layer, against the measured 0.5), and the mean absolute error was 0.18 eV (20% of the mean size) in rev-vdW-DF2, 0.33 (37%) in r²SCAN+rVV10, 0.18 (21%) in optB88-vdW and 0.27 (30%) in RPBE. These are too few for a pass."], "members": [{"member": "none", "note": "The Sc–C distance is already 2.95 Å in the minimum before this saddle, which is past what counts as a bond. ", "rev-vdW-DF2": 0.63, "r²SCAN+rVV10": 0.67, "optB88-vdW": 0.79, "RPBE": 1.19}, {"member": "H*, 21 in the cell, or 10.3 a nm²", "note": "On the lowest proposed path DFT couldn't converge this step's saddle, so the barrier is only an estimate, which may be too high or too low.", "rev-vdW-DF2": 1.51, "r²SCAN+rVV10": 1.56, "optB88-vdW": 1.56, "RPBE": 1.9}], "agreement": {"margin": 0.05, "all methods but RPBE": {"on_each_member's_sign": {"agree": 2, "disagree": 0}, "on_each_pair's_order": {"agree": 1, "disagree": 0}}, "all methods": {"on_each_member's_sign": {"agree": 2, "disagree": 0}, "on_each_pair's_order": {"agree": 1, "disagree": 0}}, "r²SCAN+rVV10 against rev-vdW-DF2": {"on_each_member's_sign": {"agree": 2, "disagree": 0}, "on_each_pair's_order": {"agree": 1, "disagree": 0}, "mean_difference": 0.045, "mean_absolute_difference_as_percent_of_the_mean_size": 4.2, "mean_absolute_difference_in_changes_between_members_as_percent_of_their_mean_size": 1.1}, "optB88-vdW against rev-vdW-DF2": {"on_each_member's_sign": {"agree": 2, "disagree": 0}, "on_each_pair's_order": {"agree": 1, "disagree": 0}, "mean_difference": 0.105, "mean_absolute_difference_as_percent_of_the_mean_size": 9.8, "mean_absolute_difference_in_changes_between_members_as_percent_of_their_mean_size": 12.5}, "RPBE against rev-vdW-DF2": {"on_each_member's_sign": {"agree": 2, "disagree": 0}, "on_each_pair's_order": {"agree": 1, "disagree": 0}, "mean_difference": 0.475, "mean_absolute_difference_as_percent_of_the_mean_size": 44.4, "mean_absolute_difference_in_changes_between_members_as_percent_of_their_mean_size": 19.3}}}]}